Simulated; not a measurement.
{"formula": "Sr3Ag2Zn2", "space_group": "C2/m", "property": "plasma frequency and Fermi velocity", "method": {"name": "r²SCAN", "program": "The DFT code and BoltzTraP2 26.3.1", "known_error": "In our tests on 28 metals, its plasma frequencies missed the measured ones by 13% in the median and were mostly too high, most of all in the magnets Fe and FeSn, at 1.7 and 2.6 times the measured."}, "notes": ["BoltzTraP2 interpolated the bands from 5969 irreducible k-points. The sums over the Fermi surface are at 300 K, without spin–orbit coupling. The plasma frequency is Drude's, unscreened. All electrons are taken to have one mean free path λ, which isn't calculated. Correlations that make electrons heavier are left out."], "values": {"plasma_frequency_eV": 3.46, "rms_fermi_velocity_1e5_m_per_s": 4.57, "resistivity_times_mean_free_path_1e-16_ohm_m2": 21.3, "lowest_plasma_frequency_eV": 2.5, "highest_plasma_frequency_eV": 3.92, "resistivity_times_mean_free_path_along_best_axis_1e-16_ohm_m2": 16.4, "resistivity_times_mean_free_path_along_worst_axis_1e-16_ohm_m2": 37.3}, "structure": {"cell": {"a": 11.863, "b": 4.481, "c": 8.403, "beta": 113.49}, "sites": [["Sr", "2a", 0, 0, 0], ["Sr", "4i", 0.1816, 0, 0.6428], ["Ag", "4i", 0.4826, 0, 0.6646], ["Zn", "4i", 0.2993, 0, 0.0582]], "relaxed_in": "r²SCAN", "starting_structure": "a calculated one from the Alexandria database"}, "ground_state": {"method": "r²SCAN", "program": "dft", "energy_above_hull_meV_per_atom": 23, "magnetic_order": "none"}, "notes_on_the_results": {"notes": ["The plasma frequency is 3.92 eV along b, 3.79 at 17° from the normal to the ab plane and 2.50 at 17° from a, with a root mean square of 3.46. On their own k-mesh, these sums have 0.64 states per eV and atom at the Fermi level.", "The resistivity times λ is 16.4 × 10⁻¹⁶ Ω m² along b, 19.0 at 18° from the normal to the ab plane and 37.3 at 18° from a, with a harmonic mean of 21.3."]}, "run_times": {"this_property": ["r²SCAN single point with band energies, 13 runs (7 atoms, 240 k-points): from 10 s (bands at 124 k-points) to 29 s (bands at 1,492 k-points) on 16 vCPUs (AMD EPYC), summing to 4.5 min.", "BoltzTraP2, band interpolation and Boltzmann transport, 4 runs (7 atoms, 6 bands): from 8 s (124 irreducible k-points) to 28 s (2,031 irreducible k-points) on 4 vCPUs (AMD EPYC), summing to 57 s.", "BoltzTraP2, band interpolation and Boltzmann transport (7 atoms, 6 bands, 5,969 irreducible k-points): 92 s on 32 vCPUs (AMD EPYC).", "Together these used 2.1 vCPU-hours."]}}